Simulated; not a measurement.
{"formula": "C10H8Au2Br6N2", "space_group": "C2/c", "property": "Bader charges", "method": {"name": "r²SCAN+rVV10, with Bader's analysis of the density", "program": "our DFT code", "known_error": "In our tests on over 100 crystals, our DFT code's and VASP's mean charges of an element differed by 0.01 e in the median, and by about 0.3 e at most, in perchlorates, where our DFT code's match a calculation with all the electrons."}, "notes": ["Sites are numbered by element in the order of the structure's list, and are given only where an element's atoms differ by 0.05 e or more.", "A Bader charge is not an oxidation state: in a salt it's usually smaller, and in an alloy it also counts how the atoms share the space.", "Our own script averages the atoms' charges, and gives any maximum of the density on a bond between two like atoms of a non-metal or metalloid to those atoms.", "The values leave out spin–orbit coupling."], "caution": "The crystal's structure or ground state is in some doubt; see the notes after the results.", "structure": {"cell": {"a": 8.277, "b": 13.783, "c": 15.776, "beta": 103.98}, "sites": [["N", "8f", 0.1272, 0.2153, 0.32], ["H", "8f", 0.0605, 0.3494, 0.5132], ["H", "8f", 0.1031, 0.0273, 0.8015], ["H", "8f", 0.1588, 0.4852, 0.071], ["H", "8f", 0.2038, 0.2042, 0.5896], ["Au", "4c", 0.25, 0.25, 0], ["Au", "4e", 0, 0.331, 0.25], ["C", "8f", 0.0709, 0.1271, 0.2877], ["C", "8f", 0.1478, 0.0433, 0.3265], ["C", "8f", 0.1637, 0.3586, 0.5698], ["C", "8f", 0.2182, 0.4495, 0.6016], ["C", "8f", 0.2435, 0.277, 0.611], ["Br", "8f", 0.0823, 0.11, 0.0199], ["Br", "8f", 0.1565, 0.4571, 0.3401], ["Br", "8f", 0.1658, 0.2283, 0.8414]], "relaxed_in": "r²SCAN+rVV10", "starting_structure": "a measured one from the Crystallography Open Database"}, "values": {"mean_charges_e": {"N": -1.26, "H": 0.11, "Au": 0.62, "C": 0.22, "Br": -0.3}, "charges_of_unlike_sites_e": {"H1": 0.08, "H2": 0.12, "H3": 0.09, "H4": 0.15, "Au1": 0.49, "Au2": 0.74, "C1": 0.51, "C2": 0.03, "C3": 0.02, "C4": 0.02, "C5": 0.51}, "mean_basin_volumes_Å3": {"N": 11.9, "H": 6.1, "Au": 22.0, "C": 10.3, "Br": 35.7}}, "ground_state": {"method": "r²SCAN+rVV10", "program": "our DFT code", "energy_above_hull_meV_per_atom": 220, "magnetic_order": "none"}, "notes_on_the_results": {"notes": ["The remaining notes are on the crystal's structure and ground state.", "In our tests on crystals of molecules, so narrow a gap in r²SCAN+rVV10 was typically 25 to 40% narrower than HSE06's."]}, "run_times": {"this_property": ["Our DFT code, r²SCAN+rVV10 single point with Bader charges (56 atoms, 48 k-points): 44 s on 16 vCPUs (Intel Xeon)."]}}